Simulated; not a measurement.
{"material": "amorphous SiO₂/largely crystalline HfO₂ with an oxide layer of 75% Tl and 25% Sc", "family": "dipole layers between amorphous silica and largely crystalline hafnia", "design": {"dopant": "Sc", "codopant": "Tl", "share": 75}, "added_cations_1e14_per_cm2": {"Sc": 1.81, "Tl": 5.44}, "method": "Learned potentials made this structure. NEP89 quenched the two films, and PET-MAD relaxed them, and then, with every mass set to 25 u, melted the middle of the stack at 5000 K, held it at 3200 K for 4.5 ps, cooled it to 1400 K in 9 ps and then to 100 K, and relaxed it. r²SCAN at 500 eV (PAW, Γ point, dipole correction) then relaxed it for up to 12 steps, towards 0.12 eV/Å. Atoms tagged 0 stayed where the potentials put them, and those tagged 2 moved as one body. The undoped stacks' and crystalline oxides' values were calculated beforehand in the DFT code, with the same PAW files. A threshold shift is the vacuum step of a blank, which is the same stack with a layer of HfO₂, less this stack's.", "check_against_measurements": "This method missed its check: for six elements, differences between mean shifts were 0.32 V off, where 0.25 was allowed and predicting no change gives 0.44. That supports a large change's direction, and not its size. The other quantities are unchecked. Measured with Sc alone, in other stacks: −0.05 V for a whole film of its oxide, with fixed charge taken out (Adachi et al., ECS Transactions 11(4), 157, 2007). No measured shift was compared for Tl.", "limits": "There is no silicon channel, gate metal or fixed charge, and the layer was put at the interface by hand. The potentials have no explicit long-range electrostatics. PET-MAD's energies favour large dipoles more than r²SCAN's do, so it probably exaggerates differences between layers. The slab's free faces can set its gap. The melt's height is fixed by an assumed volume for each oxide, which the added thickness mostly repeats.", "note": "This is one small glass. Its step scatters from glass to glass by 0.6 to 1.2 V, depending on the layer, so only the mean of many is a prediction. A state's shares are as the DFT code divides it among the atoms, and another division would give other shares.", "zero_of_the_shifts": "The blank only adds HfO₂ to HfO₂, which should shift nothing, yet its vacuum step lies 0.26 ± 0.05 V from that of the stack with no layer, for an unknown cause. So the zero of these shifts is unsure by about that much, and those from the blank were mostly more negative than the measured ones.", "threshold_shift_of_all_cells_V": {"mean": -1.043, "standard_error": 0.072, "cells": 125, "mean_from_the_stack_with_no_layer": -0.776}, "r2SCAN": {"vacuum_step_hafnia_less_silica_eV": -0.901, "slab_gap_eV": 3.025, "highest_filled_state_shares": {"O": 0.93, "Si": 0.04, "Hf": 0.0, "Sc": 0.0, "Tl": 0.03}, "lowest_empty_state_shares": {"O": 0.36, "Si": 0.01, "Hf": 0.12, "Sc": 0.01, "Tl": 0.51}, "threshold_shift_V": -0.19, "largest_force_left_eV_per_angstrom": 0.146, "dopants": {"Sc": {"effective_coordination_number": 5.33, "oxygen_bond_angstrom": 2.06, "share_of_its_oxygens_on_Si": 0.18, "share_of_its_oxygens_on_Hf": 0.82}, "Tl": {"effective_coordination_number": 3.03, "oxygen_bond_angstrom": 2.602, "share_of_its_oxygens_on_Si": 0.37, "share_of_its_oxygens_on_Hf": 0.68}}, "Si_O_Si_bridges": 46, "oxygens_on_one_Si": 4, "O_O_bonds": 0}, "structure_from_the_learned_potentials": {"cell_angstrom": [10.5, 10.5, 29.0], "elements": "O O O Si O O Si Si O O O O O O Si O O Si Si O O O Si O O Si Si Si Si O O O Si Si O O O O O O O O O Si O Si O O O O O O Si Si Si O Si O Si O Si O O Si O Si Si O O O O O O O Hf Hf O O O Hf O O O Hf O Hf Hf O O O O Hf O Hf O O Hf O Hf O Hf O O Hf O Hf O O O O O O Hf O O O O Hf Hf Hf O O O O O Hf O Hf O O O Hf Hf Hf O O Hf O Hf O O O O O O Sc O O Tl O Tl Tl O Tl Tl Tl O Sc", "tags": "01010100010011000111100111110000001010000111001100110011100000001111001121211112211112222111111121111222212212222111221122211112121121122122112111111111111111", "positions_angstrom": [[1.491, 1.993, 8.697], [2.253, 4.457, 10.021], [9.067, 2.102, 5.191], [4.853, 9.19, 11.351], [9.126, 8.83, 7.348], [2.487, 6.329, 12.187], [10.117, 4.784, 8.072], [3.852, 3.66, 6.36], [1.049, 8.034, 7.415], [5.101, 8.168, 10.13], [8.272, 7.332, 5.348], [5.706, 0.946, 7.918], [7.467, 2.154, 9.644], [0.278, 10.141, 8.856], [5.2, 6.271, 6.974], [8.322, 10.027, 5.153], [3.523, 3.583, 7.92], [0.753, 0.938, 9.646], [2.087, 4.972, 12.98], [0.677, 4.366, 12.314], [8.764, 8.849, 11.658], [2.605, 4.09, 5.448], [10.39, 8.672, 8.351], [1.795, 0.478, 10.801], [9.498, 6.26, 11.687], [8.542, 2.139, 10.868], [7.626, 9.948, 11.321], [9.961, 4.729, 11.292], [1.323, 4.971, 5.822], [8.034, 4.657, 5.545], [4.728, 7.453, 5.968], [4.507, 6.543, 8.422], [7.152, 0.854, 8.669], [3.943, 8.838, 6.264], [2.559, 7.782, 9.974], [4.949, 4.838, 6.27], [10.057, 4.691, 9.675], [9.481, 3.463, 7.368], [6.614, 1.457, 5.472], [8.233, 0.871, 7.45], [0.058, 4.29, 5.082], [7.36, 10.097, 9.712], [3.397, 4.047, 12.807], [3.895, 7.882, 9.063], [1.112, 4.947, 7.45], [1.286, 8.006, 5.803], [9.987, 1.647, 10.359], [3.608, 2.317, 10.19], [4.82, 10.1, 5.838], [6.773, 6.34, 7.236], [8.77, 3.589, 11.606], [10.032, 7.746, 9.617], [9.26, 3.594, 5.751], [5.319, 1.043, 6.328], [2.599, 3.177, 9.187], [3.586, 8.653, 12.247], [3.294, 1.057, 11.133], [9.29, 6.03, 7.433], [9.034, 8.709, 5.724], [0.013, 8.662, 5.074], [8.076, 6.075, 6.352], [2.578, 8.879, 5.414], [1.52, 6.485, 5.325], [8.101, 0.973, 5.827], [6.282, 9.414, 12.112], [2.339, 7.785, 11.587], [9.901, 7.775, 11.221], [0.813, 8.276, 11.876], [3.565, 8.89, 7.843], [4.25, 2.17, 5.932], [4.446, 0.045, 10.624], [8.044, 0.931, 11.898], [6.746, 5.35, 23.219], [7.166, 3.883, 20.065], [4.033, 5.587, 23.319], [5.52, 7.084, 18.044], [2.197, 0.618, 19.84], [0.234, 8.642, 16.328], [9.407, 7.025, 18.729], [4.15, 1.684, 23.358], [8.057, 0.235, 23.361], [6.943, 7.32, 19.429], [1.708, 5.892, 17.53], [8.272, 8.851, 19.399], [2.266, 3.916, 20.053], [6.815, 7.277, 22.533], [1.251, 3.543, 21.75], [5.112, 7.3, 23.752], [10.331, 3.467, 23.338], [6.844, 2.145, 18.004], [2.283, 8.933, 17.995], [0.698, 7.694, 18.069], [1.882, 5.355, 14.54], [3.021, 2.284, 18.972], [8.152, 1.395, 20.996], [4.545, 3.596, 18.822], [9.408, 9.057, 23.154], [6.787, 10.252, 19.634], [2.963, 5.596, 19.086], [4.639, 3.689, 15.684], [8.45, 2.291, 19.194], [7.874, 8.035, 23.926], [8.161, 6.16, 21.388], [9.024, 5.086, 22.913], [5.541, 1.933, 21.926], [2.712, 4.312, 16.064], [2.564, 2.093, 22.277], [4.744, 5.374, 21.504], [4.303, 0.731, 18.449], [2.179, 4.999, 22.756], [2.828, 10.476, 23.518], [8.333, 8.99, 21.444], [6.235, 3.855, 21.771], [4.269, 5.629, 17.314], [3.12, 9.323, 21.227], [9.348, 4.013, 18.76], [10.107, 6.746, 23.399], [4.023, 8.913, 22.988], [5.879, 3.839, 17.282], [9.583, 10.215, 16.836], [4.481, 3.634, 23.833], [5.341, 10.494, 23.479], [7.868, 3.274, 22.817], [5.075, 8.901, 17.476], [1.597, 6.857, 19.988], [8.247, 5.57, 19.411], [6.935, 5.481, 17.72], [9.235, 1.778, 22.695], [10.101, 9.438, 18.8], [0.056, 0.329, 23.306], [7.839, 9.425, 17.354], [7.24, 1.733, 14.776], [6.677, 0.094, 21.853], [3.582, 9.486, 19.266], [9.614, 1.454, 17.803], [2.727, 7.327, 23.214], [1.537, 0.197, 21.785], [5.93, 0.614, 15.655], [1.143, 6.804, 22.007], [5.648, 8.748, 21.585], [0.185, 1.834, 21.194], [10.402, 5.102, 21.353], [0.685, 8.773, 22.122], [4.129, 7.278, 19.403], [2.09, 3.038, 17.484], [4.098, 2.552, 13.905], [7.387, 3.406, 15.753], [6.112, 2.528, 13.364], [6.93, 8.784, 14.972], [3.353, 1.145, 12.723], [4.609, 4.793, 10.718], [0.794, 1.518, 13.526], [2.375, 2.684, 14.933], [2.812, 9.412, 15.615], [10.002, 3.71, 16.436], [6.666, 4.875, 13.619], [8.835, 0.482, 15.092], [6.106, 0.214, 17.71]]}, "structure_after_r2SCAN": {"cell_angstrom": [10.5, 10.5, 29.0], "elements": "O O O Si O O Si Si O O O O O O Si O O Si Si O O O Si O O Si Si Si Si O O O Si Si O O O O O O O O O Si O Si O O O O O O Si Si Si O Si O Si O Si O O Si O Si Si O O O O O O O Hf Hf O O O Hf O O O Hf O Hf Hf O O O O Hf O Hf O O Hf O Hf O Hf O O Hf O Hf O O O O O O Hf O O O O Hf Hf Hf O O O O O Hf O Hf O O O Hf Hf Hf O O Hf O Hf O O O O O O Sc O O Tl O Tl Tl O Tl Tl Tl O Sc", "tags": "01010100010011000111100111110000001010000111001100110011100000001111001121211112211112222111111121111222212212222111221122211112121121122122112111111111111111", "positions_angstrom": [[1.491, 1.993, 8.697], [2.219, 4.49, 9.991], [9.067, 2.102, 5.191], [4.855, 9.225, 11.379], [9.126, 8.83, 7.348], [2.425, 6.338, 12.333], [10.117, 4.784, 8.072], [3.852, 3.66, 6.36], [1.049, 8.034, 7.415], [5.066, 8.31, 10.073], [8.272, 7.332, 5.348], [5.706, 0.946, 7.918], [7.482, 2.17, 9.602], [0.23, 10.166, 8.803], [5.2, 6.271, 6.974], [8.322, 10.027, 5.153], [3.523, 3.583, 7.92], [0.735, 0.929, 9.623], [1.888, 5.01, 13.126], [0.588, 4.395, 12.31], [8.797, 8.907, 11.63], [2.605, 4.09, 5.448], [10.39, 8.672, 8.351], [1.799, 0.369, 10.704], [9.442, 6.292, 11.667], [8.53, 2.144, 10.85], [7.611, 9.96, 11.328], [9.884, 4.751, 11.284], [1.323, 4.971, 5.822], [8.034, 4.657, 5.545], [4.728, 7.453, 5.968], [4.507, 6.543, 8.422], [7.152, 0.854, 8.669], [3.943, 8.838, 6.264], [2.574, 7.679, 10.003], [4.949, 4.838, 6.27], [10.034, 4.706, 9.669], [9.481, 3.463, 7.368], [6.614, 1.457, 5.472], [8.233, 0.871, 7.45], [0.058, 4.29, 5.082], [7.332, 10.101, 9.712], [3.213, 4.09, 13.095], [3.88, 7.874, 9.06], [1.112, 4.947, 7.45], [1.286, 8.006, 5.803], [9.999, 1.644, 10.388], [3.507, 2.352, 10.29], [4.82, 10.1, 5.838], [6.773, 6.34, 7.236], [8.72, 3.598, 11.567], [10.056, 7.75, 9.614], [9.26, 3.594, 5.751], [5.319, 1.043, 6.328], [2.578, 3.188, 9.189], [3.59, 8.622, 12.238], [3.182, 1.077, 11.219], [9.29, 6.03, 7.433], [9.034, 8.709, 5.724], [0.013, 8.662, 5.074], [8.076, 6.075, 6.352], [2.578, 8.879, 5.414], [1.52, 6.485, 5.325], [8.101, 0.973, 5.827], [6.3, 9.353, 12.118], [2.332, 7.748, 11.613], [9.888, 7.792, 11.214], [0.809, 8.267, 11.879], [3.565, 8.89, 7.843], [4.25, 2.17, 5.932], [4.484, 0.184, 10.874], [7.986, 0.96, 11.862], [5.54, 5.156, 23.383], [6.0, 3.697, 20.217], [2.828, 5.394, 23.483], [4.402, 6.929, 18.284], [1.019, 0.451, 19.999], [-0.918, 8.262, 16.546], [8.263, 6.837, 18.932], [2.945, 1.491, 23.523], [6.852, 0.042, 23.525], [5.802, 7.16, 19.667], [0.669, 5.695, 17.697], [7.129, 8.666, 19.572], [1.015, 3.693, 20.175], [5.61, 7.084, 22.697], [0.046, 3.35, 21.914], [3.906, 7.106, 23.916], [9.126, 3.274, 23.502], [5.801, 1.902, 18.28], [1.143, 8.72, 18.156], [-0.406, 7.437, 18.363], [1.489, 5.461, 14.645], [1.884, 2.084, 19.143], [6.941, 1.19, 21.176], [3.388, 3.467, 19.158], [8.202, 8.864, 23.318], [5.608, 10.018, 19.825], [1.894, 5.352, 19.297], [3.794, 3.456, 16.037], [7.451, 2.084, 19.426], [6.669, 7.842, 24.09], [6.955, 5.966, 21.552], [7.818, 4.893, 23.077], [4.335, 1.74, 22.09], [1.859, 4.153, 16.218], [1.359, 1.9, 22.441], [3.538, 5.181, 21.668], [3.193, 0.573, 18.687], [0.974, 4.806, 22.92], [1.623, 10.283, 23.682], [7.127, 8.797, 21.608], [5.03, 3.662, 21.935], [3.21, 5.413, 17.546], [1.902, 9.133, 21.386], [8.267, 3.834, 18.968], [8.901, 6.553, 23.563], [2.818, 8.72, 23.152], [4.889, 3.653, 17.702], [8.57, 9.961, 17.063], [3.275, 3.441, 23.998], [4.136, 10.301, 23.643], [6.663, 3.081, 22.981], [3.977, 8.727, 17.665], [0.47, 6.604, 20.178], [7.141, 5.378, 19.631], [5.842, 5.366, 17.967], [8.03, 1.585, 22.86], [9.02, 9.202, 19.036], [-1.15, 0.136, 23.47], [6.769, 9.293, 17.534], [6.457, 1.654, 15.292], [5.472, -0.099, 22.017], [2.41, 9.314, 19.427], [8.561, 1.214, 18.048], [1.521, 7.134, 23.378], [0.332, 0.004, 21.949], [4.956, 0.555, 15.879], [-0.062, 6.611, 22.171], [4.443, 8.555, 21.75], [-1.058, 1.665, 21.318], [9.182, 4.913, 21.503], [-0.52, 8.58, 22.286], [2.977, 7.098, 19.595], [1.143, 2.804, 17.525], [3.535, 2.445, 14.176], [6.527, 3.357, 16.255], [5.594, 2.428, 13.737], [5.439, 8.755, 15.174], [2.965, 1.167, 12.795], [4.461, 4.795, 10.913], [0.375, 1.139, 13.604], [1.618, 2.73, 14.857], [1.324, 8.119, 15.507], [9.111, 3.61, 16.733], [5.983, 4.816, 14.186], [7.996, 0.375, 15.351], [4.985, 0.034, 17.948]]}, "run_times": ["melt and quench of 2 cells with the learned potential PET-MAD, 64 runs (158 atoms): 2,250 to 5,019 s each on 4 vCPUs (AMD EPYC, Intel Xeon).", "r²SCAN relaxation, 125 runs (158 atoms): 89 to 966 s each on 16 vCPUs (AMD EPYC, Intel Xeon).", "HSE06 single point, 4 runs (158 atoms): 521 to 695 s each on 16 vCPUs (AMD EPYC, Intel Xeon)."]}